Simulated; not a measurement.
{"formula": "K2Co(CO3)2·4H2O", "space_group": "P2_1/c", "property": "band gap and magnetic moments under pressure", "method": {"name": "r²SCAN+U+rVV10 (U = 2.3 eV on Co), from cells of slightly less and more volume with the shape and atoms relaxed, at 0 K", "program": "dft", "known_error": "In our tests of r²SCAN on nine mostly stiff crystals without moments, the gap's dE/d ln V was on average 1.0 eV from the measured one and its dE/dP 7 meV per GPa, though a soft crystal's error per GPa can be many times that, and those tests say nothing of a magnet's slopes."}, "notes": ["The remaining notes are on the crystal's structure and ground state.", "In our tests on oxides, the gap in r²SCAN with a U missed measured ones by 0.5 eV on average, and was about as often too wide as too narrow.", "r²SCAN+U+rVV10 can choose the wrong magnetic order, or give one to a crystal that really has none."], "caution": "Some of these results are doubtful; see the notes after them.", "structure": {"cell": {"a": 6.674, "b": 6.151, "c": 12.075, "beta": 112.79}, "sites": [["K", "4e", 0.228, 0.1384, 0.3159], ["Co", "2a", 0, 0, 0], ["H", "4e", 0.1968, 0.6582, 0.3625], ["H", "4e", 0.2104, 0.6956, 0.9773], ["H", "4e", 0.3112, 0.1829, 0.574], ["H", "4e", 0.4315, 0.094, 0.1087], ["C", "4e", 0.2593, 0.6436, 0.1759], ["O", "4e", 0.1084, 0.727, 0.4033], ["O", "4e", 0.1235, 0.6975, 0.6508], ["O", "4e", 0.3009, 0.1619, 0.0487], ["O", "4e", 0.3169, 0.5484, 0.2782], ["O", "4e", 0.337, 0.5781, 0.0988]], "relaxed_in": "r²SCAN+U+rVV10 (U = 2.3 eV on Co)", "starting_structure": "a measured one from the Crystallography Open Database"}, "values": {"gap_slope_with_pressure_meV_per_GPa": 21.4, "gap_slope_with_log_volume_eV": -0.63, "least_direct_gap_slope_with_log_volume_eV": 0.51, "log_moment_slope_with_log_volume": -0.01, "hydrostatic_bulk_modulus_GPa": 29.4}, "ground_state": {"method": "r²SCAN+U+rVV10", "program": "dft", "energy_above_hull_meV_per_atom": 0, "band_gap_eV": 3.77, "magnetic_order": "ferromagnetic", "kind_of_order_is_decided_in_this_method": false}, "notes_on_the_results": {"notes": ["With 2% less and more volume (steps of 0.02 in ln V), and the shape and atoms relaxed, in the same magnetic order, the pressure changes by +0.56 and −0.62 GPa, which is a bulk modulus of 29.4 GPa. Each 1% of volume changes a by 0.84%, b by 0.16% and c by 0.37%, and the angles too.", "The r²SCAN+U+rVV10 gap changes by +12 meV when squeezed and by −14 meV when stretched, so dE/d ln V is −0.63 eV and dE/dP is 21.4 meV per GPa.", "The least direct gap changes by −10 meV when squeezed and by +11 meV when stretched, so its dE/d ln V is 0.51 eV and its dE/dP is −17.3 meV per GPa.", "The integral of the spin density's size, which is 0.13 μB per atom, changes by +0.01% when squeezed and by −0.02% when stretched, so d ln m/d ln V is −0.01. The net moment doesn't change.", "A slope of under 1 eV in the volume is within the method's error, so even its sign is unsure.", "The remaining notes are on the crystal's structure and ground state.", "The magnetic order is undecided, since the lowest states are too close to rank with confidence."]}, "run_times": {"this_property": ["r²SCAN+U+rVV10 relaxation in a fixed cell, 9 runs (46 atoms, 90 k-points, spin-polarised): from 72 s (4 steps) to 2.1 min (7 steps) on 16 vCPUs (AMD EPYC), summing to 15 min.", "r²SCAN+U+rVV10 single point with band energies, 3 runs (46 atoms, 90 k-points, bands at 38 k-points, spin-polarised): 41 to 61 s each on 16 vCPUs (AMD EPYC), summing to 2.5 min.", "Together these used 4.7 vCPU-hours."]}}